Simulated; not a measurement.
{"formula": "CoO2", "space_group": "C2/m", "property": "electric field gradients and quadrupole couplings", "method": {"name": "r²SCAN+U (U = 2.3 eV on Co)", "program": "dft", "known_error": "In our tests on 74 crystals, none a known magnet or with a U, 83 quadrupole couplings lay typically 10% from the measured ones, but small ones can be far off, and in four salts with nearly degenerate d orbitals Fe's Mössbauer splittings were mostly 1.6 to 3 times too large."}, "notes": ["The gradients are for atoms at rest. Vzz is the tensor's principal value of largest size. A coupling is the size of eQVzz/h, for the isotope's tabulated quadrupole moment Q (Stone, IAEA, INDC(NDS)-0833, 2021). A site's number counts its element's sites in the structure's order.", "The gradients are those of the magnetic state, whose order, uneven filling of the orbitals or slight distortion can give a site a gradient or an asymmetry that the structure's symmetry forbids. Where it makes a site's atoms differ, the largest is given. An NQR line leaves out the hyperfine field of that order, which would split it.", "The remaining notes are on the crystal's structure and ground state.", "A crystal with this formula and space group has been made, but this one began from another, predicted structure, and needn't have the same arrangement of atoms.", "r²SCAN+U can choose the wrong magnetic order, or give one to a crystal that really has none."], "caution": "Some of these results are doubtful; see the notes after them.", "values": {"sites": {"Co1": {"Vzz_1e21_V_per_m2": -6.73, "asymmetry": 0.31, "Vzz_axis": "along b", "isotope": "59Co", "quadrupole_coupling_size_MHz": 68.3, "highest_NQR_line_MHz": 14.5}, "Co2": {"Vzz_1e21_V_per_m2": -8.89, "asymmetry": 0.3, "Vzz_axis": "along b", "isotope": "59Co", "quadrupole_coupling_size_MHz": 90.3, "highest_NQR_line_MHz": 19.2}, "O1": {"Vzz_1e21_V_per_m2": -6.55, "asymmetry": 0.69, "isotope": "17O", "quadrupole_coupling_size_MHz": 4.05, "highest_NQR_line_MHz": 1.13}, "O2": {"Vzz_1e21_V_per_m2": -3.66, "asymmetry": 0.19, "isotope": "17O", "quadrupole_coupling_size_MHz": 2.27, "highest_NQR_line_MHz": 0.675}, "O3": {"Vzz_1e21_V_per_m2": -6.67, "asymmetry": 0.48, "isotope": "17O", "quadrupole_coupling_size_MHz": 4.13, "highest_NQR_line_MHz": 1.19}}}, "structure": {"cell": {"a": 13.274, "b": 2.839, "c": 4.271, "beta": 91.08}, "sites": [["Co", "2a", 0, 0, 0], ["Co", "4i", 0.3417, 0, 0.4897], ["O", "4i", 0.1034, 0, 0.2897], ["O", "4i", 0.2244, 0, 0.7154], ["O", "4i", 0.4414, 0, 0.2081]], "relaxed_in": "r²SCAN+U (U = 2.3 eV on Co)", "starting_structure": "a guess, made by putting other elements into another crystal's structure, and relaxing or resizing it with learned potentials"}, "ground_state": {"method": "r²SCAN+U", "program": "dft", "energy_above_hull_meV_per_atom": 151, "magnetic_order": "antiferromagnetic"}, "notes_on_the_results": {"notes": ["By Löwdin's projections, Co1's d orbitals hold 7.15 electrons, and dxy + dx²−y² − (dxz + dyz)/2 − dz² is −0.16, with z along the axis of Vzz; Co2's d orbitals hold 7.12 electrons, and dxy + dx²−y² − (dxz + dyz)/2 − dz² is −0.24, with z along the axis of Vzz. These counts move charge from anions to cations, so they compare only between sites with like neighbours, and to about 0.03 electron. A positive imbalance makes Vzz more positive, but uneven p orbitals, which aren't counted, often outweigh it.", "At O1, O2 and O3, a coarser mesh of k-points may change the gradient by up to a quarter, or by 0.04 × 10²¹ V/m² where it is small.", "The remaining notes are on the crystal's structure and ground state.", "Another structure of this formula, one from our own calculations in space group Pnnm, lies 23 meV per atom below the crystal.", "The electrons with a U may settle in several states, and this is the lowest that a search found in this cell.", "The crystal comes out as a metal with its U, which suits insulators: a U favours moments, and an order of charges or orbitals that would open a gap can be missed."]}, "run_times": {"this_property": ["r²SCAN+U single point with electric field gradients, 2 runs (18 atoms, spin-polarised): 41 s (540 k-points) and 56 s (1,144 k-points) on 16 vCPUs (AMD EPYC).", "r²SCAN+U single point (18 atoms, 640 k-points, spin-polarised): 69 s on 16 vCPUs (AMD EPYC).", "Together these used 44 vCPU-minutes."]}}